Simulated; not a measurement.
{"formula": "BaSrVF6", "space_group": "P-31c", "property": "Bader charges", "method": {"name": "r²SCAN+U (U = 1 eV on V), with Bader's analysis of the density", "program": "our DFT code", "known_error": "In our tests on over 100 crystals, our DFT code's and VASP's mean charges of an element differed by 0.01 e in the median, and by about 0.3 e at most, in perchlorates, where our DFT code's match a calculation with all the electrons."}, "notes": ["A Bader charge is not an oxidation state: in a salt it's usually smaller, and in an alloy it also counts how the atoms share the space.", "Our own script averages the atoms' charges, and gives any maximum of the density on a bond between two like atoms of a non-metal or metalloid to those atoms.", "The remaining notes are on the crystal's structure and ground state.", "In our tests on five chlorides and bromides, the gap in r²SCAN with a U was up to 1.5 eV too narrow. We have tested no fluoride, whose gap may be several eV too narrow.", "r²SCAN+U can choose the wrong magnetic order, or give one to a crystal that really has none."], "caution": "The crystal's structure or ground state is in some doubt; see the notes after the results.", "values": {"mean_charges_e": {"Ba": 1.75, "Sr": 1.71, "V": 1.61, "F": -0.84}, "mean_basin_volumes_Å3": {"Ba": 26.7, "Sr": 17.4, "V": 10.5, "F": 17.8}}, "structure": {"cell": {"a": 5.943, "c": 10.785}, "sites": [["Ba", "2b", 0, 0, 0], ["Sr", "2c", "1/3", "2/3", 0.25], ["V", "2d", "2/3", "1/3", 0.25], ["F", "12i", 0.0394, 0.3748, 0.6416]], "relaxed_in": "r²SCAN+U (U = 1 eV on V)", "starting_structure": "a calculated one from the Alexandria database"}, "ground_state": {"method": "r²SCAN+U", "program": "our DFT code", "energy_above_hull_meV_per_atom": 101, "magnetic_order": "ferromagnetic", "kind_of_order_is_decided_in_this_method": false}, "notes_on_the_results": {"notes": ["The basins leave out 2% of the cell, where the density is under 0.001 electrons per bohr³.", "The remaining notes are on the crystal's structure and ground state.", "The magnetic order is undecided, since the lowest states are too close to rank with confidence.", "The gap depends on the order: in r²SCAN+U and on the same k-points, another state, with opposed spins and no net moment, has a gap that is 0.09 eV wider."]}, "run_times": {"this_property": ["Our DFT code, r²SCAN+U single point with Bader charges (18 atoms, 150 k-points, spin-polarised): 23 s on 16 vCPUs (AMD EPYC)."]}}